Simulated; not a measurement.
{"formula": "Gd6RuCl10", "space_group": "P-1", "property": "Mössbauer parameters", "of": {"nucleus": "99Ru"}, "method": {"name": "r²SCAN+rVV10", "program": "dft", "known_error": "In our tests its isomer shifts missed 11 measured ones by 0.06 mm/s on average, of a range of 1.9."}, "notes": ["The parameters are for atoms at rest. Velocities are for the γ ray of 89.4 keV. The coupling is eQVzz, for the excited level's tabulated quadrupole moment Q of +231 mb (Stone, IAEA, INDC(NDS)-0833, 2021).", "The hyperfine field rests on the calculated magnetic order, leaves out its orbital and dipolar parts, which can be as large, and isn't given as a value. In our tests on two oxides, with parallel spins, it was 0.9 and 2.9 times the measured one.", "The isomer shift is against Ru metal, from the density at the nucleus by a straight line that is fitted to the measured shifts of 11 sites. Four of those are complex ions, which we calculated in salts of our own choice. We haven't compared this nucleus's calculated couplings with measured ones.", "Spin–orbit coupling is left out, which can move the gradients at and beside Gd. In our tests it moved some heavy elements' by next to nothing, and Bi's in Bi₂Se₃ by over half.", "The gradients are those of the magnetic state, whose order, uneven filling of the orbitals or slight distortion can give a site a gradient or an asymmetry that the structure's symmetry forbids.", "The gradient at Ru depends on how its open d shell is filled, which spin–orbit coupling, left out here, can change. In our tests on four salts of Fe with nearly degenerate d orbitals, the splittings were mostly 1.6 to 3 times too large.", "The remaining notes are on the crystal's structure and ground state.", "Without a U, the gap in r²SCAN+rVV10 of a compound with moments on an open d shell can be several times too narrow.", "r²SCAN+rVV10 can choose the wrong magnetic order, or give one to a crystal that really has none."], "caution": "The crystal's structure or ground state is in some doubt; see the notes after the results.", "structure": {"cell": {"a": 7.119, "b": 8.821, "c": 8.771, "alpha": 110.85, "beta": 97.15, "gamma": 107.79}, "sites": [["Gd", "2i", 0.0168, 0.6829, 0.889], ["Gd", "2i", 0.1357, 0.0492, 0.7503], ["Gd", "2i", 0.3899, 0.1577, 0.2052], ["Ru", "1a", 0, 0, 0], ["Cl", "2i", 0.0993, 0.3727, 0.8362], ["Cl", "2i", 0.1852, 0.7276, 0.6297], ["Cl", "2i", 0.2585, 0.0763, 0.4587], ["Cl", "2i", 0.3819, 0.4794, 0.2892], ["Cl", "2i", 0.4447, 0.8238, 0.0756]], "relaxed_in": "r²SCAN+rVV10", "starting_structure": "a guess, made by putting other elements into another crystal's structure, and relaxing or resizing it with learned potentials"}, "values": {"sites": {"Ru": {"isomer_shift_mm_per_s": 0.66, "quadrupole_coupling_mm_per_s": -1.53, "Vzz_1e21_V_per_m2": -19.8, "asymmetry": 0.18, "Vzz_axis": "at 81° to its shortest bond (to Gd)", "contact_hyperfine_field_T": null}}}, "ground_state": {"method": "r²SCAN+rVV10", "program": "dft", "energy_above_hull_meV_per_atom": 0, "magnetic_order": "antiferromagnetic"}, "notes_on_the_results": {"notes": ["At Ru the calculation gives a contact hyperfine field of size 32.3 T.", "By Löwdin's projections, Ru's d orbitals hold 7.39 electrons, and dxy + dx²−y² − (dxz + dyz)/2 − dz² is +0.01, with z along the axis of Vzz. These counts move charge from anions to cations, so they compare only between sites with like neighbours, and to about 0.03 electron. A positive imbalance makes Vzz more positive, but uneven p orbitals, which aren't counted, often outweigh it.", "The remaining notes are on the crystal's structure and ground state.", "The ground state leaves out spin–orbit coupling, which is strong on Ru, and can change or remove the moments, and with them the order and any gap."]}, "run_times": {"this_property": ["r²SCAN+rVV10 single point with electric field gradients (34 atoms, 60 k-points, spin-polarised): 4.7 min on 16 vCPUs (Intel Xeon).", "r²SCAN+rVV10 single point (34 atoms, 60 k-points, spin-polarised): 9.0 min on 16 vCPUs (Intel Xeon).", "Together these used 3.7 vCPU-hours."]}}